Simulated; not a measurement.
{"formula": "YRhIr", "space_group": "Imma", "property": "surface energy and work function", "of": {"face": "(0 0 1)", "terminations": ["2 Rh, with Y at 0.93 Å beneath it as cut", "Y, with 2 Ir at 0.95 Å beneath it as cut"]}, "method": {"name": "r²SCAN on a slab", "program": "dft", "known_error": "In our r²SCAN tests, work functions were 0.2 eV too low on average and up to 0.7 (37 faces of 16 crystals), and five elements' mean surface energies within 21% of measurement; compounds' are untested."}, "notes": ["The surface stress is rough: in our test on one face of a metal, it went from 0.8 to 1.9 N/m with the mesh and the thickness.", "The cut breaks 21.3 Y–Rh (3.11 to 3.13 Å), 14.2 Rh–Ir (2.66 Å), 14.2 Y–Ir (3.12 Å) and 7.1 Y–Y (3.24 Å) bonds per nm², for the two new faces together.", "The slab's two sides differ, so its energy and stress are their means, and any pair of numbers is in the order of the terminations.", "The slab is bare and stoichiometric. A learned potential (PET-OMat) chose its cut and starting positions, from which r²SCAN relaxed it, with its middle held. A reconstruction may have been missed, and no other thickness was tried.", "The values leave out spin–orbit coupling."], "values": {"mean_surface_energy_J_per_m2": 2.07, "work_function_eV": [4.18, 3.11], "mean_tensile_surface_stress_averaged_over_directions_N_per_m": 2.5, "outer_atoms_move_out_from_slab_middle_A": [{"Rh": -0.18}, {"Y": -0.13}]}, "structure": {"cell": {"a": 5.313, "b": 5.303, "c": 7.538}, "sites": [["Y", "4e", 0, 0.25, 0.6239], ["Rh", "4a", 0, 0, 0], ["Ir", "4c", 0.25, 0.25, 0.25]], "relaxed_in": "r²SCAN", "starting_structure": "a calculated one from the Alexandria database", "slab": {"atoms": 24, "thickness_A": 15.1, "surface_cell": {"a": 5.3, "b": 5.31, "gamma": 90.0}}}, "ground_state": {"method": "r²SCAN", "program": "dft", "energy_above_hull_meV_per_atom": 0, "magnetic_order": "none"}, "notes_on_the_results": {"notes": ["Another cut of this face gives 2.02 J/m²."]}, "run_times": {"this_property": ["The learned potential PET-OMat, first guess at the structure, which DFT may not use (6 atoms): 9 s on 4 vCPUs (AMD EPYC).", "The learned potential PET-OMat, screening and relaxations of candidate slabs, 3 runs (at most 112 atoms): from 32 s (1 face) to 3.4 min (12 faces) on 16 vCPUs, summing to 4.8 min.", "r²SCAN relaxation in a fixed cell, 7 runs (cell with vacuum): from 21 s (24 atoms, 49 k-points, 5 steps) to 2.2 min (48 atoms, 28 k-points, 6 steps) on 16 vCPUs, summing to 8.6 min.", "r²SCAN single point, 12 runs: from 19 s (6 atoms, 2,178 k-points) to 3.1 min (48 atoms, 66 k-points, cell with vacuum) on 16 vCPUs, summing to 15 min.", "r²SCAN single point, 2 runs (6 atoms, 1,815 k-points): 92 to 95 s each on 4 vCPUs (Intel Xeon).", "Together these used 7.9 vCPU-hours.", "These runs were for 7 cuts of its faces together."]}}